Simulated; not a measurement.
{"material": "amorphous SiO₂/largely crystalline HfO₂ with an oxide layer of 75% Ti and 25% Ga", "family": "dipole layers between amorphous silica and largely crystalline hafnia", "design": {"dopant": "Ga", "codopant": "Ti", "share": 75}, "added_cations_1e14_per_cm2": {"Ga": 1.81, "Ti": 5.44}, "method": "Learned potentials made this structure. NEP89 quenched the two films, and PET-MAD relaxed them, and then, with every mass set to 25 u, melted the middle of the stack at 5000 K, held it at 3200 K for 4.5 ps, cooled it to 1400 K in 9 ps and then to 100 K, and relaxed it. r²SCAN at 500 eV (PAW, Γ point, dipole correction) then relaxed it for up to 12 steps, towards 0.12 eV/Å. Atoms tagged 0 stayed where the potentials put them, and those tagged 2 moved as one body. The undoped stacks' and crystalline oxides' values were calculated beforehand in the DFT code, with the same PAW files. A threshold shift is the vacuum step of a blank, which is the same stack with a layer of HfO₂, less this stack's.", "check_against_measurements": "This method missed its check: for six elements, differences between mean shifts were 0.32 V off, where 0.25 was allowed and predicting no change gives 0.44. That supports a large change's direction, and not its size. The other quantities are unchecked. No measured shift was compared for Ga. Measured with Ti alone, in other stacks: about +0.25 V for 1 nm of its oxide (Maeng et al., Applied Physics Letters 96, 082905, 2010).", "limits": "There is no silicon channel, gate metal or fixed charge, and the layer was put at the interface by hand. The potentials have no explicit long-range electrostatics. PET-MAD's energies favour large dipoles more than r²SCAN's do, so it probably exaggerates differences between layers. The slab's free faces can set its gap. The melt's height is fixed by an assumed volume for each oxide, which the added thickness mostly repeats.", "note": "This is one small glass. Its step scatters from glass to glass by 0.6 to 1.2 V, depending on the layer, so only the mean of many is a prediction. A state's shares are as the DFT code divides it among the atoms, and another division would give other shares.", "zero_of_the_shifts": "The blank only adds HfO₂ to HfO₂, which should shift nothing, yet its vacuum step lies 0.26 ± 0.05 V from that of the stack with no layer, for an unknown cause. So the zero of these shifts is unsure by about that much, and those from the blank were mostly more negative than the measured ones.", "threshold_shift_of_all_cells_V": {"mean": 0.003, "standard_error": 0.065, "cells": 126, "mean_from_the_stack_with_no_layer": 0.259}, "r2SCAN": {"vacuum_step_hafnia_less_silica_eV": -1.183, "slab_gap_eV": 3.285, "highest_filled_state_shares": {"O": 0.94, "Si": 0.02, "Hf": 0.02, "Ga": 0.0, "Ti": 0.02}, "lowest_empty_state_shares": {"O": 0.21, "Si": 0.0, "Hf": 0.08, "Ga": 0.0, "Ti": 0.7}, "threshold_shift_V": -0.745, "largest_force_left_eV_per_angstrom": 0.111, "dopants": {"Ga": {"effective_coordination_number": 3.95, "oxygen_bond_angstrom": 1.866, "share_of_its_oxygens_on_Si": 0.5, "share_of_its_oxygens_on_Hf": 0.62}, "Ti": {"effective_coordination_number": 4.49, "oxygen_bond_angstrom": 1.879, "share_of_its_oxygens_on_Si": 0.19, "share_of_its_oxygens_on_Hf": 0.74}}, "Si_O_Si_bridges": 43, "oxygens_on_one_Si": 10, "O_O_bonds": 0}, "structure_from_the_learned_potentials": {"cell_angstrom": [10.5, 10.5, 29.0], "elements": "O O O O Si O O Si Si Si O O Si O O O O Si Si O O O O O Si Si O Si O O O O O Si Si Si O Si Si Si Si O O O O O O Si O O O O O O O O O O Si Si Si O O Si O O Si O O O Si O O O O O Hf O O Hf O O O O Hf O O O O O O O Hf O Hf O Hf O O Hf O O Hf Hf Hf Hf O Hf Hf O O Hf O O Hf O O O O O O Hf Hf O Hf O O O O O Hf Hf Hf O O Hf O Hf O O Hf O O O Ga Ti Ti O O O O Ti O O Ga Ti O O O Ti O O O O Ti O O", "tags": "10110100000110001001000101100101011111111000110110010101111011101001000121111222212212211111221112221112111221121212212121112112121222221221122211111111111111111111111", "positions_angstrom": [[2.16, 6.283, 10.69], [8.428, 9.501, 7.534], [1.163, 2.816, 9.768], [1.763, 3.419, 16.594], [6.46, 1.243, 6.058], [8.84, 8.3, 12.071], [7.334, 5.438, 5.774], [0.918, 10.482, 6.572], [5.293, 10.36, 8.302], [8.407, 6.592, 6.233], [3.147, 2.494, 6.141], [9.026, 4.693, 12.947], [7.478, 7.873, 11.346], [2.041, 4.934, 6.111], [6.105, 4.55, 8.024], [6.341, 0.931, 7.65], [5.11, 10.22, 9.909], [0.314, 2.493, 8.384], [7.405, 8.448, 8.23], [1.749, 9.863, 10.367], [0.814, 1.424, 7.294], [8.409, 8.034, 5.402], [5.873, 8.886, 7.841], [4.572, 5.191, 10.259], [0.693, 5.272, 6.978], [4.863, 9.111, 11.078], [1.465, 0.713, 15.076], [3.574, 0.929, 6.186], [9.287, 2.164, 8.778], [5.344, 2.77, 9.847], [3.861, 0.274, 7.662], [3.71, 9.718, 12.101], [2.281, 0.068, 5.674], [0.491, 9.41, 9.406], [3.603, 6.58, 14.267], [10.381, 4.277, 13.732], [3.934, 6.172, 12.69], [0.83, 6.379, 9.776], [9.033, 1.404, 10.193], [7.494, 4.996, 12.52], [2.087, 10.048, 11.935], [7.872, 6.982, 7.725], [10.147, 10.115, 5.623], [5.003, 0.852, 5.388], [6.184, 8.715, 11.923], [0.15, 7.871, 9.832], [0.218, 3.897, 7.643], [6.284, 2.334, 11.122], [2.225, 1.112, 12.509], [9.927, 5.966, 6.208], [1.153, 6.205, 8.206], [7.324, 6.264, 11.496], [7.592, 0.254, 5.397], [3.08, 5.28, 15.161], [3.555, 4.084, 8.151], [7.468, 1.319, 10.584], [4.257, 7.742, 10.494], [6.898, 3.681, 11.78], [0.305, 3.649, 10.932], [6.264, 4.364, 6.392], [3.734, 6.312, 11.077], [9.817, 10.463, 9.927], [10.414, 5.122, 10.311], [4.898, 4.13, 9.065], [9.646, 2.533, 11.224], [6.743, 2.852, 5.943], [3.355, 4.049, 6.526], [0.916, 3.903, 12.433], [0.94, 9.397, 7.776], [4.732, 4.597, 5.837], [8.635, 9.6, 5.925], [7.546, 8.377, 9.814], [4.543, 9.582, 21.797], [10.43, 2.855, 14.546], [1.094, 9.346, 12.998], [6.916, 5.653, 18.641], [0.552, 1.604, 16.74], [7.312, 0.836, 23.557], [2.014, 9.58, 21.591], [0.772, 2.582, 23.179], [7.312, 7.838, 23.568], [10.03, 8.801, 15.12], [7.312, 4.331, 23.563], [4.869, 4.336, 23.605], [3.822, 3.48, 16.124], [4.868, 7.83, 23.608], [4.547, 2.584, 21.792], [9.443, 7.83, 19.947], [9.166, 0.856, 19.811], [6.506, 7.942, 19.621], [4.547, 4.289, 19.987], [4.651, 9.194, 18.01], [6.017, 2.583, 23.186], [9.79, 9.582, 21.8], [0.032, 2.841, 19.757], [9.575, 2.828, 17.869], [7.979, 1.162, 18.115], [4.87, 0.835, 23.608], [7.263, 6.091, 21.608], [6.016, 9.582, 23.189], [0.859, 9.953, 17.172], [9.451, 5.991, 18.148], [0.125, 9.774, 19.026], [0.767, 6.083, 23.182], [5.124, 2.395, 19.405], [5.315, 9.618, 19.813], [1.542, 6.42, 17.558], [3.429, 7.833, 22.077], [6.011, 6.084, 23.189], [1.086, 4.456, 19.613], [3.912, 7.843, 20.023], [8.676, 7.834, 22.09], [4.002, 0.787, 20.04], [7.262, 9.584, 21.604], [5.237, 6.159, 19.656], [4.546, 6.085, 21.789], [10.124, 4.336, 23.61], [9.697, 0.594, 12.932], [2.065, 7.836, 23.555], [8.016, 4.885, 16.339], [9.792, 6.086, 21.796], [0.469, 6.33, 19.4], [5.221, 9.001, 16.088], [6.443, 0.675, 19.342], [3.432, 4.334, 22.074], [3.958, 2.436, 14.47], [6.775, 10.394, 16.703], [2.019, 2.585, 21.591], [4.97, 7.182, 15.018], [2.065, 4.33, 23.548], [1.51, 9.147, 15.254], [3.434, 0.833, 22.074], [8.68, 4.335, 22.088], [10.125, 0.834, 23.608], [9.794, 2.586, 21.796], [0.77, 9.58, 23.181], [8.879, 9.337, 17.985], [8.682, 0.834, 22.086], [2.065, 0.831, 23.545], [3.067, 8.578, 16.457], [8.045, 7.467, 18.441], [2.016, 6.089, 21.595], [10.123, 7.831, 23.612], [7.267, 2.589, 21.602], [1.418, 5.247, 16.145], [8.322, 9.611, 15.979], [8.207, 4.365, 18.094], [0.28, 5.44, 14.754], [5.407, 1.522, 12.23], [7.124, 7.768, 16.495], [8.912, 4.126, 19.981], [4.144, 1.02, 13.442], [9.166, 0.817, 16.37], [5.416, 4.629, 16.225], [0.655, 1.496, 13.551], [6.584, 5.794, 15.633], [2.397, 7.618, 14.265], [6.958, 2.903, 18.308], [4.168, 6.387, 18.005], [9.462, 9.394, 13.354], [7.824, 9.607, 14.28], [1.435, 8.196, 19.221], [6.728, 5.389, 13.881], [0.955, 1.285, 18.756], [3.047, 7.783, 18.131], [4.563, 10.271, 14.682], [4.231, 2.396, 17.704]]}, "structure_after_r2SCAN": {"cell_angstrom": [10.5, 10.5, 29.0], "elements": "O O O O Si O O Si Si Si O O Si O O O O Si Si O O O O O Si Si O Si O O O O O Si Si Si O Si Si Si Si O O O O O O Si O O O O O O O O O O Si Si Si O O Si O O Si O O O Si O O O O O Hf O O Hf O O O O Hf O O O O O O O Hf O Hf O Hf O O Hf O O Hf Hf Hf Hf O Hf Hf O O Hf O O Hf O O O O O O Hf Hf O Hf O O O O O Hf Hf Hf O O Hf O Hf O O Hf O O O Ga Ti Ti O O O O Ti O O Ga Ti O O O Ti O O O O Ti O O", "tags": "10110100000110001001000101100101011111111000110110010101111011101001000121111222212212211111221112221112111221121212212121112112121222221221122211111111111111111111111", "positions_angstrom": [[2.189, 6.314, 10.664], [8.428, 9.501, 7.534], [1.181, 2.827, 9.75], [1.857, 3.522, 16.419], [6.46, 1.243, 6.058], [8.874, 8.235, 12.049], [7.334, 5.438, 5.774], [0.918, 10.482, 6.572], [5.293, 10.36, 8.302], [8.407, 6.592, 6.233], [3.147, 2.494, 6.141], [9.075, 4.734, 12.857], [7.513, 7.857, 11.304], [2.041, 4.934, 6.111], [6.105, 4.55, 8.024], [6.341, 0.931, 7.65], [5.157, 10.244, 9.909], [0.314, 2.493, 8.384], [7.405, 8.448, 8.23], [1.822, 9.879, 10.26], [0.814, 1.424, 7.294], [8.409, 8.034, 5.402], [5.873, 8.886, 7.841], [4.59, 5.201, 10.237], [0.693, 5.272, 6.978], [4.906, 9.106, 11.042], [1.556, 0.824, 14.853], [3.574, 0.929, 6.186], [9.287, 2.164, 8.778], [5.358, 2.767, 9.822], [3.861, 0.274, 7.662], [3.75, 9.724, 12.047], [2.281, 0.068, 5.674], [0.51, 9.42, 9.388], [3.671, 6.687, 14.15], [10.412, 4.322, 13.665], [4.012, 6.243, 12.602], [0.85, 6.408, 9.771], [9.063, 1.409, 10.198], [7.548, 5.022, 12.403], [2.153, 10.099, 11.816], [7.872, 6.982, 7.725], [10.147, 10.115, 5.623], [5.003, 0.852, 5.388], [6.205, 8.662, 11.899], [0.171, 7.892, 9.84], [0.218, 3.897, 7.643], [6.328, 2.341, 11.072], [2.282, 1.178, 12.323], [9.927, 5.966, 6.208], [1.153, 6.205, 8.206], [7.388, 6.241, 11.33], [7.592, 0.254, 5.397], [3.167, 5.388, 15.042], [3.555, 4.084, 8.151], [7.498, 1.311, 10.56], [4.289, 7.771, 10.392], [6.938, 3.684, 11.733], [0.323, 3.679, 10.887], [6.264, 4.364, 6.392], [3.768, 6.355, 11.005], [9.855, 10.475, 9.926], [10.434, 5.158, 10.307], [4.898, 4.13, 9.065], [9.64, 2.601, 11.183], [6.743, 2.852, 5.943], [3.355, 4.049, 6.526], [0.963, 3.872, 12.389], [0.94, 9.397, 7.776], [4.732, 4.597, 5.837], [8.635, 9.6, 5.925], [7.581, 8.424, 9.803], [4.645, 9.731, 21.537], [10.442, 2.889, 14.464], [1.16, 9.403, 12.872], [7.019, 5.791, 18.368], [0.637, 1.738, 16.505], [7.414, 0.984, 23.297], [2.116, 9.729, 21.331], [0.874, 2.731, 22.919], [7.414, 7.987, 23.309], [10.084, 8.906, 14.956], [7.413, 4.48, 23.303], [4.97, 4.485, 23.346], [3.909, 3.591, 15.934], [4.97, 7.979, 23.348], [4.649, 2.733, 21.532], [9.53, 7.968, 19.716], [9.265, 1.005, 19.572], [6.614, 8.083, 19.38], [4.656, 4.44, 19.728], [4.747, 9.346, 17.812], [6.119, 2.732, 22.926], [9.892, 9.73, 21.54], [0.148, 2.976, 19.514], [9.674, 2.973, 17.624], [8.068, 1.317, 17.879], [4.972, 0.984, 23.348], [7.365, 6.24, 21.348], [6.117, 9.731, 22.929], [0.941, 10.074, 16.96], [9.568, 6.132, 17.912], [0.206, 9.905, 18.801], [0.868, 6.232, 22.922], [5.243, 2.54, 19.18], [5.443, 9.773, 19.59], [1.668, 6.541, 17.392], [3.531, 7.981, 21.817], [6.113, 6.232, 22.929], [1.199, 4.586, 19.363], [4.015, 7.978, 19.78], [8.778, 7.983, 21.83], [4.125, 0.931, 19.796], [7.363, 9.733, 21.344], [5.353, 6.306, 19.398], [4.648, 6.233, 21.529], [10.226, 4.485, 23.35], [9.798, 0.647, 12.715], [2.167, 7.985, 23.295], [8.144, 5.031, 16.095], [9.894, 6.235, 21.536], [0.564, 6.463, 19.203], [5.298, 9.118, 15.912], [6.561, 0.823, 19.115], [3.534, 4.483, 21.814], [3.986, 2.578, 14.275], [6.845, 10.534, 16.496], [2.12, 2.734, 21.331], [5.036, 7.305, 14.866], [2.167, 4.478, 23.288], [1.574, 9.259, 15.086], [3.536, 0.982, 21.814], [8.782, 4.484, 21.829], [10.227, 0.983, 23.348], [9.896, 2.735, 21.536], [0.872, 9.729, 22.921], [8.967, 9.462, 17.762], [8.784, 0.983, 21.826], [2.167, 0.979, 23.285], [3.153, 8.742, 16.278], [8.151, 7.598, 18.206], [2.118, 6.238, 21.335], [10.225, 7.98, 23.353], [7.369, 2.737, 21.342], [1.51, 5.356, 16.005], [8.38, 9.743, 15.783], [8.338, 4.502, 17.848], [0.354, 5.504, 14.632], [5.458, 1.521, 12.163], [7.217, 7.907, 16.282], [9.031, 4.289, 19.732], [4.143, 1.108, 13.321], [9.249, 0.932, 16.169], [5.528, 4.708, 16.023], [0.71, 1.614, 13.347], [6.668, 5.917, 15.472], [2.438, 7.689, 14.148], [7.065, 3.059, 18.08], [4.322, 6.572, 17.74], [9.532, 9.456, 13.201], [7.905, 9.768, 14.074], [1.519, 8.337, 19.016], [6.772, 5.508, 13.722], [1.05, 1.416, 18.527], [3.146, 7.934, 17.937], [4.593, 10.386, 14.552], [4.348, 2.5, 17.49]]}, "run_times": ["melt and quench of 2 cells with the learned potential PET-MAD, 64 runs (167 atoms): 2,525 to 5,817 s each on 4 vCPUs (AMD EPYC, Intel Xeon).", "r²SCAN relaxation, 128 runs (167 atoms): 104 to 1,191 s each on 16 vCPUs (AMD EPYC, Intel Xeon).", "HSE06 single point, 4 runs (167 atoms): 773 to 1,158 s each on 16 vCPUs (Intel Xeon)."]}